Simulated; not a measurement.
{"formula": "Tl2MoCl6", "space_group": "I4/mmm", "property": "phonon spectrum", "method": {"name": "harmonic phonons by finite displacements in r²SCAN+U+rVV10", "program": "Our DFT code for the forces and phonopy 4.13 for the interpolation, with our own scripts for the force constants and sums", "known_error": "In our tests of r²SCAN, 11 of 136 crystals with a measured structure had an imaginary mode, and in 7 crystals whose lowest mode was at 20i to 73i cm⁻¹, VASP's lay within 9 cm⁻¹ of it."}, "notes": ["The force constants are from frozen waves at 6 distinct wavevectors, on a superlattice that is at least 13 Å across.", "Its magnetic state has less symmetry than its space group, as has any distortion that comes with it, which can split modes, and where it makes two kinds of one named point, the softer is listed.", "The LO–TO splitting is from Born charges and ε∞ found by perturbation theory in our DFT code with PBEsol+U, on the crystal as relaxed in PBEsol+U, with a U of 4.38 eV on Mo, so the longitudinal modes and the highest frequency are less sure than the rest.", "The optical frequencies at Γ are without the shift of the longitudinal modes.", "The zone's boundary is listed only where a wave doubles the cell.", "The dispersion's lines are in the reciprocal axes of the conventional cell, and run from Γ up to the wave that doubles the primitive cell. A point with * is interpolated, which is least sure for the lowest branches, and can make a real mode imaginary. At ζ = 0 the longitudinal modes have their shift for that direction. The moments make some equivalent directions unlike. Each line is only one of those, and its indices don't say which.", "A negative frequency is an imaginary one.", "Wavevectors q are in the reciprocal axes of the conventional cell.", "The vibrations are calculated without spin–orbit coupling, which can shift them with such heavy atoms.", "The remaining notes are on the crystal's structure and ground state.", "r²SCAN+U+rVV10 can choose the wrong magnetic order, or give one to a crystal that really has none.", "With a U, an order of the d orbitals can distort a crystal far more than it really does."], "caution": "Some of these results are doubtful; see the notes after them.", "structure": {"cell": {"a": 6.79, "c": 10.158}, "sites": [["Tl", "4d", 0, 0.5, 0.25], ["Mo", "2a", 0, 0, 0], ["Cl", "4e", 0, 0, 0.2392], ["Cl", "8h", 0.247, 0.247, 0]], "relaxed_in": "r²SCAN+U+rVV10 (U = 2.7 eV on Mo)", "starting_structure": "a calculated one from the Materials Project"}, "values": {"has_imaginary_modes": true, "most_imaginary_frequency_cm-1": -28, "most_imaginary_at": "Γ", "highest_frequency_cm-1": 363, "optical_frequencies_at_gamma_cm-1": [-28, 27, 27, 30, 31, 31, 36, 36, 42, 110, 110, 121, 150, 150, 162, 162, 179, 184, 272, 278, 318, 334, 334, 346], "highest_longitudinal_frequency_at_gamma_cm-1": 360, "frequencies_at_zone_boundary_cm-1": {"q = (0, 0, 1)": [-26, 24, 24, 29, 30, 30, 51, 55, 55, 78, 78, 83, 109, 109, 123, 140, 140, 158, 158, 173, 191, 273, 291, 320, 329, 329, 342], "q = (1/2, 0, 1/2)": [22, 24, 28, 30, 33, 41, 46, 50, 56, 59, 65, 84, 96, 124, 126, 145, 153, 154, 166, 178, 181, 284, 288, 311, 314, 339, 362], "q = (1/2, 1/2, 0)": [25, 26, 27, 27, 36, 37, 53, 59, 65, 81, 84, 90, 115, 118, 123, 141, 162, 163, 167, 167, 174, 278, 305, 314, 332, 334, 339]}, "dispersion_cm-1": {"(ζ, 0, 0)": {"ζ = 0": [-28, 0, 0, 0, 27, 27, 30, 31, 31, 36, 42, 64, 110, 111, 121, 150, 150, 162, 176, 179, 184, 272, 278, 318, 334, 346, 360], "ζ = 1/2*": [22, 25, 27, 33, 33, 41, 44, 56, 57, 59, 64, 75, 98, 123, 126, 146, 152, 154, 172, 176, 180, 281, 288, 314, 317, 339, 360], "ζ = 1": [-26, 24, 24, 29, 30, 30, 51, 55, 55, 78, 78, 83, 109, 109, 123, 140, 140, 158, 158, 173, 191, 273, 291, 320, 329, 329, 342]}, "(ζ, ζ, 0)": {"ζ = 0": [-28, 0, 0, 0, 27, 27, 30, 31, 31, 36, 42, 64, 110, 111, 121, 150, 150, 162, 176, 179, 184, 272, 278, 318, 334, 346, 360], "ζ = 1/4*": [21, 22, 28, 29, 33, 33, 43, 48, 50, 53, 62, 68, 114, 114, 122, 146, 156, 162, 173, 176, 177, 277, 287, 316, 333, 338, 353], "ζ = 1/2": [25, 26, 27, 27, 36, 37, 53, 59, 65, 81, 84, 90, 115, 118, 123, 141, 162, 163, 167, 167, 174, 278, 305, 314, 332, 334, 339]}, "(0, 0, ζ)": {"ζ = 0": [-28, 0, 0, 0, 27, 27, 30, 31, 31, 36, 36, 70, 110, 110, 121, 150, 150, 162, 162, 182, 184, 272, 278, 334, 334, 336, 346], "ζ = 1/2*": [-27, 20, 20, 29, 29, 29, 41, 45, 45, 57, 57, 74, 110, 110, 122, 146, 146, 160, 160, 177, 187, 272, 285, 327, 331, 331, 346], "ζ = 1": [-26, 24, 24, 29, 30, 30, 51, 55, 55, 78, 78, 83, 109, 109, 123, 140, 140, 158, 158, 173, 191, 273, 291, 320, 329, 329, 342]}}, "density_of_states": {"bin_width_cm-1": 20, "percent_of_modes": [1, 19, 13, 10, 1, 5, 5, 10, 11, 2, 0, 0, 0, 2, 5, 4, 6, 4, 0], "percent_imaginary": 0.3}, "mean_frequency_cm-1": null, "zero_point_energy_meV_per_atom": null, "vibrational_entropy_J_per_K_mol_atoms": null, "isochoric_heat_capacity_J_per_K_mol_atoms": null}, "ground_state": {"method": "r²SCAN+U+rVV10", "program": "our DFT code", "energy_above_hull_meV_per_atom": 0, "magnetic_order": "antiferromagnetic"}, "notes_on_the_results": {"notes": ["There are imaginary modes at 2 of the 6 wavevectors that were calculated. The lowest calculated mode is 28i cm⁻¹ at Γ. It has 100% of its kinetic energy on Cl, and moves the atoms mostly perpendicular to c. Cl moves furthest. So the crystal would distort at 0 K, unless zero-point motion prevents it. Heat can make such a structure stable, which harmonic phonons can't show.", "The sums over the modes don't count as values, since they need every mode to be real. With every imaginary mode, which is 0.3% of all, taken as a real one of the same size, the sums over the zone give a mean frequency of 139 cm⁻¹, a zero-point energy of 25.9 meV per atom, and at 298 K an entropy of 44.3 and a heat capacity of 23.6 J/(K·mol of atoms). The lowest gap in the spectrum runs from 90 to 96 cm⁻¹.", "The forces are those of its calculated antiferromagnetic order at 0 K.", "Its d or f orbitals are ordered, and how its modes split depends on which of their states the search found.", "The remaining notes are on the crystal's structure and ground state.", "The crystal's relaxation began in space group Fm-3m with 9 atoms in the primitive cell, and didn't keep that symmetry.", "The gap in r²SCAN+U+rVV10 may be too narrow, but a U on Mo or W can also open a gap in a crystal that is really a metal."]}, "run_times": {"this_property": ["Our DFT code, r²SCAN+U+rVV10 single point, 78 runs (spin-polarised): from 28 s (18 atoms, 108 k-points) to 2.2 min (36 atoms, 54 k-points) on 16 vCPUs (AMD EPYC), summing to 2.0 h.", "Our DFT code, PBEsol+U single point, 4 runs (18 atoms, spin-polarised): from 9 s (12 k-points, light settings) to 15 s (24 k-points) on 4 vCPUs (AMD EPYC), summing to 48 s.", "Our DFT code, PBEsol+U single point (18 atoms, 96 k-points, spin-polarised): 17 s on 16 vCPUs (AMD EPYC).", "Our DFT code, PBEsol+U search for the lowest filling of the orbitals, 2 runs (18 atoms, 8 k-points, spin-polarised, light settings): 9 to 90 s each on 4 vCPUs (AMD EPYC).", "Our DFT code, PBEsol+U relaxation, 2 runs (18 atoms, spin-polarised): 14 s (36 k-points, 6 steps) and 16 s (90 k-points, 2 steps) on 16 vCPUs (AMD EPYC).", "Our DFT code, PBEsol+U single point with band energies, 2 runs (18 atoms, 90 k-points, spin-polarised): 22 s (bands at 40 k-points) and 29 s (bands at 97 k-points) on 16 vCPUs (AMD EPYC).", "Our DFT code, PBEsol+U DFPT permittivity and Born charges with their ground state (18 atoms, 60 k-points, further k-points of its own for the field's response, spin-polarised): 4.0 min on 16 vCPUs (AMD EPYC).", "phonopy, phonon spectrum and thermal properties from given force constants (9 atoms): 3 s on 4 vCPUs (AMD EPYC).", "phonopy, phonon density of states from given force constants (9 atoms): 3 s on 4 vCPUs (AMD EPYC).", "phonopy, phonon dispersion from given force constants (9 atoms): 2 s on 4 vCPUs (AMD EPYC).", "Together these used 33 vCPU-hours."]}}